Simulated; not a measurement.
{"formula": "CdSe", "space_group": "R3m", "property": "lattice thermal conductivity", "of": {"temperature_K": 300}, "method": {"name": "the phonons' Boltzmann equation with three-phonon, four-phonon and isotope scattering, and wave-like tunnelling between branches, on forces from r²SCAN+rVV10", "program": "The DFT code, phono3py 4.13 and FourPhonon 1.3, with our own scripts for the force constants", "known_error": "In our test of r²SCAN near 300 K on 44 crystals that are bonded in three dimensions, it lay typically 13% above single crystals' measured values and 50% above polycrystals', and one in ten was off by a factor of 2."}, "notes": ["The conductivity is a mean over directions, for the perfect lattice as it is at 0 K, whether or not that survives to this temperature.", "The force constants were fitted to the forces in 186 randomly displaced supercells, with Born charges found by perturbation theory with r²SCAN.", "The strongest bonds set the cubic forces' share, which says little of a loosely held atom.", "The carriers' medians are weighted by the heat that each mode carries, and that of the free path needn't be the product of the other two. These medians follow whichever modes still carry the heat, so more scattering can raise them.", "Branches are counted from the lowest at each wavevector.", "The phonons' mesh has 2,025 wavevectors, and a listed mode's share of the heat is that of all its equivalent wavevectors together. The modes nearest Γ also stand for the longer waves that the mesh misses, so their shares, and those of the lowest frequencies, depend on the mesh. The four-phonon rates are sampled at random, so the lifetime and share of a mode that is scattered mostly that way can be far off.", "Tunnelling between branches is in the conductivity, and is left out of the shares of the heat and of the medians.", "An element's sites are numbered in the order in which the structure lists them.", "Wavevectors q are in the reciprocal axes of the conventional cell."], "caution": "The crystal's structure or ground state is in some doubt; see the notes after the results.", "values": {"conductivity_W_per_m_K": 5.2, "conductivity_by_axis_W_per_m_K": {"a": 5.0, "b": 5.0, "c": 5.5}, "isotopically_pure_conductivity_W_per_m_K": 5.3, "conductivity_in_100_nm_grains_W_per_m_K": 2.8, "conductivity_by_axis_within_one_100_nm_grain_W_per_m_K": {"a": 2.9, "b": 2.9, "c": 2.7}, "frequency_below_which_heat_is_carried_in_100_nm_grains_cm-1": {"50%": 38, "90%": 104}, "percent_of_heat_by_the_lowest_three_branches_in_100_nm_grains": 49, "lattice_thermal_diffusivity_mm2_per_s": 3.7, "isochoric_heat_capacity_MJ_per_m3_K": 1.41, "heat_carriers": {"median_free_path_nm": 88, "median_speed_km_per_s": 1.5, "median_lifetime_ps": 54, "percent_of_heat_capacity_that_carries_half_the_heat": 1.4}, "frequency_below_which_heat_is_carried_cm-1": {"50%": 29, "90%": 75}, "percent_of_heat_by_frequency_cm-1": {"0 to 20": 24, "20 to 40": 46, "40 to 60": 17, "60 to 80": 4, "80 to 100": 2, "100 to 120": 6, "over 120": 1}, "percent_of_heat_by_branch": {"1": 21, "2": 25, "3": 17, "4": 4, "5": 8, "6": 3, "7 to 18": 23}, "modes_that_carry_the_most_heat": [{"branch": 3, "at": "q = (1/15, 0, 0)", "equivalent_wavevectors": 6, "frequency_cm-1": 22, "speed_km_per_s": 3.6, "lifetime_ps": 89, "percent_of_heat": 3.5}, {"branch": 3, "at": "q = (0, 0, 1/3)", "equivalent_wavevectors": 2, "frequency_cm-1": 14, "speed_km_per_s": 3.9, "lifetime_ps": 370, "percent_of_heat": 3.0}, {"branch": 3, "at": "q = (0, 1/15, 1/3)", "equivalent_wavevectors": 6, "frequency_cm-1": 24, "speed_km_per_s": 3.5, "lifetime_ps": 80, "percent_of_heat": 2.3}, {"branch": 3, "at": "q = (1/15, 0, 1/3)", "equivalent_wavevectors": 6, "frequency_cm-1": 26, "speed_km_per_s": 3.7, "lifetime_ps": 64, "percent_of_heat": 2.0}, {"branch": 2, "at": "q = (1/15, 0, 0)", "equivalent_wavevectors": 6, "frequency_cm-1": 9, "speed_km_per_s": 1.5, "lifetime_ps": 300, "percent_of_heat": 1.9}, {"branch": 1, "at": "q = (1/15, 0, 0)", "equivalent_wavevectors": 6, "frequency_cm-1": 9, "speed_km_per_s": 1.5, "lifetime_ps": 240, "percent_of_heat": 1.7}, {"branch": 2, "at": "q = (1/15, 0, 1/3)", "equivalent_wavevectors": 6, "frequency_cm-1": 10, "speed_km_per_s": 1.9, "lifetime_ps": 180, "percent_of_heat": 1.5}, {"branch": 5, "at": "q = (1/15, 1/15, 1/3)", "equivalent_wavevectors": 12, "frequency_cm-1": 40, "speed_km_per_s": 3.1, "lifetime_ps": 42, "percent_of_heat": 1.5}], "heat_capacity_weighted_anharmonic_linewidth_percent_of_frequency": 2.6, "cubic_forces_at_classical_thermal_displacements_percent_of_harmonic": 25, "four_phonon_percent_of_heat_carrying_phonons_scattering": 44, "tunnelling_percent_of_conductivity": 2}, "measured": ["Measured on CdSe (P63mc): thermal conductivity 0.063 W/(cm K) (300 K).", "Measured on CdSe (hexagonal, point group 6mm, P63mc): thermal conductivity 6.2 W/(m K) (single crystal, in the basal plane, 293 K).", "Measured on CdSe (hexagonal, point group 6mm, P63mc): thermal conductivity 6.9 W/(m K) (single crystal, along c, 293 K).", "Measured on CdSe (wurtzite, P63mc): thermal conductivity 6.2 W/(m K) (single crystal).", "Measured on CdSe (P63mc): thermal conductivity 9 W/(m K) (300 K, approximate).", "Measured on CdSe (hexagonal, P63mc): thermal conductivity 6.9 W/(m K) (single crystal, along c, undoped)."], "structure": {"cell": {"a": 4.315, "c": 31.698}, "sites": [["Cd", "3a", 0, 0, 0], ["Cd", "3a", 0, 0, 0.2222], ["Cd", "3a", 0, 0, 0.4445], ["Se", "3a", 0, 0, 0.0835], ["Se", "3a", 0, 0, 0.3056], ["Se", "3a", 0, 0, 0.5279]], "relaxed_in": "r²SCAN+rVV10", "starting_structure": "a calculated one from the Alexandria database"}, "ground_state": {"method": "r²SCAN+rVV10", "program": "dft", "energy_above_hull_meV_per_atom": 0, "magnetic_order": "none"}, "notes_on_the_results": {"notes": ["The conductivity would be 136% higher without four-phonon scattering, and 1% lower in the relaxation-time approximation. The rise without four-phonon scattering is more than those collisions' share suggests, partly since it rests on modes with little other scattering, which are sampled coarsely.", "Our own correction for the longest sound waves, which phono3py's mesh samples poorly, gives 8% of the conductivity.", "The grains' walls are taken to scatter every phonon. The conductivity in grains includes 0.10 W/(m K) of tunnelling, which was calculated again with the walls' scattering added to the modes' widths. The values by axis within one grain include tunnelling.", "By the fitted force constants, the lowest optical mode at Γ is 30 cm⁻¹, moving the atoms mostly perpendicular to c, with 64% of its kinetic energy on Cd (41% on Cd1 and 20% on Cd3) and 36% on Se (23% on Se2 and 11% on Se1); and the lowest mode of the waves that double the cell, at q = (0, 0, 3/2), is 20 cm⁻¹, moving the atoms mostly perpendicular to c, with 61% of its kinetic energy on Cd (40% on Cd1 and 19% on Cd3) and 39% on Se (25% on Se2 and 13% on Se1). Under 40 cm⁻¹ the fit can be off by tens of cm⁻¹, and can hide a weak instability. A mode can be low because its atoms are heavy, so these shares needn't show which atom is held most loosely.", "A separate calculation of its harmonic spectrum, by frozen waves, found no imaginary mode at its own wavevectors.", "The remaining notes are on the crystal's structure and ground state.", "At its size, the gap in r²SCAN+rVV10 is typically 20 to 40% too narrow, by our tests, and can be under half the real one."]}, "run_times": {"this_property": ["Drawing of randomly displaced supercells: 1 s on 4 vCPUs (AMD EPYC).", "r²SCAN+rVV10 single point, 136 runs: from 10 s (30 atoms, 8 k-points) to 42 s (30 atoms, 36 k-points) on 16 vCPUs, summing to 34 min.", "r²SCAN+rVV10 single point, 54 runs: from 14 s (18 atoms, 16 k-points) to 31 s (18 atoms, 18 k-points) on 4 vCPUs (AMD EPYC), summing to 22 min.", "r²SCAN DFPT permittivity and Born charges with their ground state (6 atoms, 147 k-points, 784-point k-mesh for the density and further k-points of its own for the field's response): 79 s on 16 vCPUs (AMD EPYC).", "phono3py and FourPhonon, phonon Boltzmann transport with three-phonon scattering and randomly sampled four-phonon processes, after a fit of force constants to given forces (6 atoms, 2,025 three-phonon q-points): 3.5 min on 16 vCPUs (AMD EPYC).", "Together these used 12 vCPU-hours."]}}